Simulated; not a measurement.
{"conductor": "CuAl2 (θ phase)", "boundary": "Σ5 (310)[001] symmetric tilt boundary", "disorientation_deg": 36.9, "guest": "B as an interstitial", "series": ["The resistance that guests add to the Σ5 (310)[001] symmetric tilt boundary of CuAl2 (θ phase)", "The resistance that B adds to conductors' grain boundaries"], "method": "Landauer transmission at zero bias between two semi-infinite perfect crystals, from plane-wave PAW DFT in our DFT code, in r²SCAN, PBEsol and LAK (the meta-GGA of Lebeda, Aschebrock and Kümmel), all on one structure. The junction's potential comes from a slab of 163 atoms, with about 15 Å or more of each crystal, k-points that span 38 Å or more, a Gaussian smearing of 0.1 eV and no search for lower electronic states. Each crystal's potential comes from a bulk run of its own. The plane waves fade out smoothly around 450 eV in r²SCAN, 360 eV in PBEsol and 570 eV in LAK. The conductance per area, G, is averaged over the electrons' energies at 300 K, with the atoms at rest, and is summed over 1,082 inequivalent k-points in r²SCAN, which the program refined. With G₁ and G₂ the perfect crystals' ballistic conductances, the specific resistance is 1/G − (1/G₁ + 1/G₂)/2, a formula that takes the arriving electrons' directions to be randomised. 1 fΩ m² is 10⁻¹⁵ Ω m². Those sizes and methods are of the cell with 2.2 guests per nm². The clean boundary has the same cutoffs, in its own repeat.", "structure_found_by": "The clean boundary is flat, ordered and at 0 K. 829 trials on interatomic potentials, ranked by the learned potential PET-MAD, proposed its forms, at the crystal's own composition. r²SCAN relaxed the best in a periodic bicrystal, whose boundaries are about 13 Å apart, and this is the lowest that ended soundly, or the simplest that ties with it. It was then set between two perfect crystals at r²SCAN's lattice, which were held at the offset of that bicrystal's grains, and r²SCAN relaxed the 21 Å between them again, in a slab with about 7 Å or more of each. At 1.1 guests per nm², a learned potential proposed the guest's sites, r²SCAN relaxed 6 of them, and the lowest sound one was taken. Each denser cell starts from that site in a smaller repeat, with no new search, so it needn't be the lowest form at its coverage, and whether it would form wasn't calculated. Every cell was relaxed as a bicrystal with guests at one of its two boundaries, whose grains could part and slide, and then between perfect crystals as the clean one was. The guests are an ordered array, and not a random one. The dilute guest had no moment over 0.1 μB, so no cell has spin.", "tests": "On 15 ordered grain boundaries in 11 conductors, 25 Å of each crystal in the slab changed the resistance by at most 0.5%. Relaxing a region about 10 Å thicker around each of those boundaries changed its resistance by at most 2%. As a second code, SIESTA with TBtrans repeated 200 of our smaller ordered boundaries in PBEsol, on the same structures and by the same formula. Of those, 95 had a guest, and 183 were drawn at random. It gave no result on 2 more. Our DFT code's whole resistance differed from SIESTA's by a median 1.3%, and by at most 20%. In seven null tests, in which the guest was the host's own atom in a shaken supercell, the resistance came within 1.5% of the clean boundary's, and our margin for a real change is twice that. Without the refined run, what the guests add in the main method moved by a median 0.2% of the clean boundary's resistance, and by at most 3%, in 51 cells of 19 cases. A null test at copper's coherent twin was then 3.6% off, so without that run the margin is 7% at a boundary that reflects under a tenth.", "lab_check": "We found no usable measurement of what a known amount of an impurity adds to a boundary's resistance. On elemental metals' clean boundaries this method missed its lab check, as in earlier studies, since real polycrystals resisted up to several times as much.", "doubts": ["Some of these results are doubtful; see the notes after them."], "the_dilute_site": {"about": "In r²SCAN, PBEsol and RPBE, on r²SCAN's structures, scaled to each method's lattice, at a fixed length and at 0 K. A negative energy favours the boundary over the guest's lowest such site in the bulk. In 20 tests, twice the area moved such an energy by about 0.04 eV on average (3 to 6% of the mean size), and by 0.2 eV at most. The lab check above isn't of these energies.", "sort": "an added atom", "distance_from_the_boundary's_plane_A": 1.15, "segregation_energy_eV": {"r²SCAN": -0.31, "PBEsol": -0.34, "RPBE": -0.26}}, "by_coverage": [{"guests_per_nm2": 1.1, "guests'_spacing_along_their_rows_and_between_those_A": [9.6, 9.5], "doubts": ["Some of these results are doubtful; see the notes after them."], "results": {"r²SCAN": {"specific_resistance_fOhm_m2": 0.617, "conductance_per_fOhm_m2": 0.5895, "perfect_crystal's_ballistic_conductance_per_fOhm_m2": 0.926, "percent_of_channels_reflected": 36.4, "program's_estimate_of_the_k_sum's_error_in_the_conductance_percent": 0.8}, "PBEsol": {"specific_resistance_fOhm_m2": 0.573, "conductance_per_fOhm_m2": 0.6181, "perfect_crystal's_ballistic_conductance_per_fOhm_m2": 0.957, "percent_of_channels_reflected": 35.4, "program's_estimate_of_the_k_sum's_error_in_the_conductance_percent": 0.7}, "LAK": {"specific_resistance_fOhm_m2": 0.641, "conductance_per_fOhm_m2": 0.5747, "perfect_crystal's_ballistic_conductance_per_fOhm_m2": 0.91, "percent_of_channels_reflected": 36.8, "program's_estimate_of_the_k_sum's_error_in_the_conductance_percent": 0.8}}, "clean_boundary's_specific_resistance_fOhm_m2": {"r²SCAN": 0.502, "PBEsol": 0.447, "LAK": 0.524}, "added_resistance_fOhm_m2": {"r²SCAN": 0.115, "PBEsol": 0.126, "LAK": 0.117}, "added_as_percent_of_the_clean": {"r²SCAN": 23, "PBEsol": 28, "LAK": 22}, "agreement": "All 3 methods with a value have it raise the resistance, by 22% to 28%.", "in_r²SCAN": {"guest's_neighbours_within_1.25_times_its_shortest_bonds_A": {"Al": [2.11, 2.12, 2.21, 2.24, 2.32, 2.61], "Cu": [2.21]}, "widening_over_the_clean_boundary_A": 0.06, "grains'_slide_from_the_start_A": 0.03, "largest_change_in_a_distance_under_3.5_A_from_the_start_A": 0.03, "guest's_Bader_charge_e": "left out, as the program doubted its basins"}, "notes_on_the_results": {"doubts": ["In r²SCAN and PBEsol and LAK this cell or the clean one lacks the second, refined self-consistent run, so their difference is less sure."]}}, {"guests_per_nm2": 2.2, "guests'_spacing_along_their_rows_and_between_those_A": [4.8, 9.5], "doubts": ["Some of these results are doubtful; see the notes after them."], "results": {"r²SCAN": {"specific_resistance_fOhm_m2": 0.694, "conductance_per_fOhm_m2": 0.563, "perfect_crystal's_ballistic_conductance_per_fOhm_m2": 0.924, "percent_of_channels_reflected": 39.1, "program's_estimate_of_the_k_sum's_error_in_the_conductance_percent": 0.9}, "PBEsol": {"specific_resistance_fOhm_m2": 0.65, "conductance_per_fOhm_m2": 0.5896, "perfect_crystal's_ballistic_conductance_per_fOhm_m2": 0.956, "percent_of_channels_reflected": 38.3, "program's_estimate_of_the_k_sum's_error_in_the_conductance_percent": 0.8}, "LAK": {"specific_resistance_fOhm_m2": 0.723, "conductance_per_fOhm_m2": 0.5482, "perfect_crystal's_ballistic_conductance_per_fOhm_m2": 0.908, "percent_of_channels_reflected": 39.6, "program's_estimate_of_the_k_sum's_error_in_the_conductance_percent": 0.9}}, "clean_boundary's_specific_resistance_fOhm_m2": {"r²SCAN": 0.502, "PBEsol": 0.447, "LAK": 0.524}, "added_resistance_fOhm_m2": {"r²SCAN": 0.192, "PBEsol": 0.203, "LAK": 0.199}, "added_as_percent_of_the_clean": {"r²SCAN": 38, "PBEsol": 45, "LAK": 38}, "agreement": "All 3 methods with a value have it raise the resistance, by 38% to 45%.", "in_r²SCAN": {"guest's_neighbours_within_1.25_times_its_shortest_bonds_A": {"Al": [2.11, 2.12, 2.22, 2.26, 2.3, 2.64], "Cu": [2.2]}, "widening_over_the_clean_boundary_A": 0.12, "grains'_slide_from_the_start_A": 0.19, "largest_change_in_a_distance_under_3.5_A_from_the_start_A": 0.23, "guest's_Bader_charge_e": -3.01}, "notes_on_the_results": {"doubts": ["In r²SCAN and PBEsol and LAK this cell or the clean one lacks the second, refined self-consistent run, so their difference is less sure."]}}], "the_boundary": {"about": "In r²SCAN, for the clean boundary in the periodic bicrystal. A bond joins unlike atoms within 3.2 Å. An atom is disturbed if its neighbours lie, as a root mean square, over a tenth of the shortest bond from their places in either grain.", "lattice_constants_A": [6.001, 6.001, 4.8], "energy_J_m2": 0.273, "excess_volume_A3_per_A2": 0.07, "repeat's_area_A2": 45.5, "the_boundary's_plane_is": "a mirror", "disturbed_atoms_per_nm2": 22.0, "net_bonds_missing_per_nm2": 0.0, "shortest_distances_A": {"bicrystal": {"Al–Al": 2.64, "Al–Cu": 2.38, "Cu–Cu": 2.35}, "bulk": {"Al–Al": 2.7, "Al–Cu": 2.56, "Cu–Cu": 2.4}}}, "structure_at_2.2_guests_per_nm2": {"guest's_place_among_the_atoms_between_counted_from_0": 30, "repeat_in_the_plane_A": [[4.7997, 0.0, 0.0], [2.3999, 9.4891, 0.0]], "lower_crystal": {"fills_the_heights_below_A": 2.87, "vectors_A": [[4.7997, 0.0, 0.0], [-2.3999, 9.4891, 0.0], [-2.3999, 3.7956, 1.8978]], "atoms_A": [["Cu", 1.19, 2.849, 5.716], ["Cu", 3.59, 2.849, 5.716], ["Al", -0.009, -0.602, 7.874], ["Al", 2.39, 4.402, 7.354], ["Al", -0.009, 2.589, 7.959], ["Al", 2.39, 1.211, 7.27]]}, "atoms_between_A": [["Al", 4.784, 3.108, 3.479], ["Al", 4.789, 6.308, 3.545], ["Cu", 5.99, 8.543, 3.814], ["Cu", 3.589, 8.548, 3.809], ["Al", 2.389, 1.298, 4.085], ["Al", 2.389, 4.491, 4.165], ["Al", 2.394, 6.911, 5.362], ["Al", 4.79, 0.621, 5.44], ["Cu", 1.185, 2.859, 5.717], ["Cu", 3.582, 2.859, 5.728], ["Al", 4.78, 5.099, 5.966], ["Al", 4.784, 8.294, 6.051], ["Al", 2.384, 1.212, 7.257], ["Al", 2.377, 4.421, 7.349], ["Cu", 3.593, 6.667, 7.595], ["Cu", 5.992, 6.659, 7.597], ["Al", 2.401, 8.899, 7.84], ["Al", 4.79, 2.582, 7.943], ["Al", 4.815, 5.038, 9.124], ["Al", 4.792, 8.192, 9.26], ["Cu", 3.596, 0.92, 9.474], ["Cu", 1.209, 0.947, 9.525], ["Al", 2.45, 3.234, 9.777], ["Al", 2.406, 6.469, 9.814], ["Al", 4.915, 2.657, 10.877], ["Al", 2.334, 8.856, 11.124], ["Cu", 3.56, 4.861, 11.327], ["Cu", 6.003, 4.936, 11.404], ["Al", 4.694, 7.071, 11.792], ["Al", 2.351, 0.922, 11.828], ["B", 3.322, 2.88, 12.242], ["Cu", 5.914, 8.639, 13.378], ["Cu", 3.509, 8.669, 13.382], ["Al", 4.624, 4.328, 13.387], ["Al", 2.301, 6.284, 13.393], ["Al", 4.673, 1.413, 13.385], ["Al", 2.209, 3.164, 14.026], ["Al", 4.706, 7.15, 15.05], ["Al", 2.298, 0.701, 15.061], ["Cu", 5.881, 4.947, 15.405], ["Cu", 3.454, 4.968, 15.433], ["Al", 2.299, 8.907, 15.685], ["Al", 4.655, 2.704, 15.779], ["Al", 2.278, 6.548, 16.98], ["Al", 2.262, 3.355, 17.075], ["Cu", 1.077, 1.078, 17.27], ["Cu", 3.476, 1.068, 17.3], ["Al", 4.681, 8.327, 17.54], ["Al", 4.661, 5.155, 17.659], ["Al", 4.669, 2.722, 18.843], ["Al", 2.281, 9.029, 18.936], ["Cu", 5.874, 6.791, 19.188], ["Cu", 3.476, 6.798, 19.204], ["Al", 2.271, 4.559, 19.468], ["Al", 2.269, 1.349, 19.532], ["Al", 4.672, 8.431, 20.743], ["Al", 4.672, 5.234, 20.83], ["Cu", 3.47, 2.99, 21.083], ["Cu", 1.071, 2.991, 21.08], ["Al", 4.67, 0.75, 21.343], ["Al", 2.276, 7.051, 21.432], ["Al", 2.273, 4.633, 22.635], ["Al", 2.272, 1.435, 22.717], ["Cu", 3.472, 8.688, 22.987], ["Cu", 5.874, 8.686, 22.984], ["Al", 4.675, 6.447, 23.25], ["Al", 4.673, 3.253, 23.324]], "upper_crystal": {"fills_the_heights_above_A": 23.93, "vectors_A": [[-4.7997, 0.0, 0.0], [2.3999, -9.4891, 0.0], [2.3999, -3.7956, 1.8978]], "atoms_A": [["Cu", 1.074, 1.096, 17.288], ["Cu", -1.326, 1.096, 17.288], ["Al", 2.274, 4.547, 19.446], ["Al", -0.126, -0.458, 18.926], ["Al", 2.274, 1.355, 19.53], ["Al", -0.126, 2.734, 18.841]]}}, "notes_on_the_results": {"doubts": ["Its disturbed atoms lie in separate layers, or spread over more than 9 Å, so it may include a fault beside the named boundary, and its values are those of the whole."]}, "run_times": ["r²SCAN relaxation between two leads, in our DFT code (114 atoms): 16 s on one H200.", "r²SCAN relaxation of a bicrystal and its third vector, in our DFT code, 2 runs (85 to 169 atoms): 76 to 121 s each on 32 vCPUs (AMD EPYC 9755, Intel Xeon).", "r²SCAN relaxation of a bicrystal and its third vector, in our DFT code, 2 runs (84 to 168 atoms): 10 to 11 s each on one H100.", "r²SCAN relaxation between two leads, in our DFT code, 2 runs (115 to 229 atoms): 108 to 361 s each on 32 vCPUs (AMD EPYC 9755, Intel Xeon).", "r²SCAN transmission in our DFT code, 2 runs (162 to 325 atoms): 82 to 343 s each on one H100.", "PBEsol transmission in our DFT code (325 atoms): 270 s on one H100.", "LAK transmission in our DFT code, 2 runs (162 to 325 atoms): 117 to 450 s each on one H100.", "PBEsol transmission in our DFT code, 2 runs (162 to 163 atoms): 914 to 2,093 s each on 32 vCPUs (AMD EPYC 9755, Intel Xeon).", "r²SCAN transmission in our DFT code (163 atoms): 3,517 s on 32 vCPUs (Intel Xeon 6975P-C).", "LAK transmission in our DFT code (163 atoms): 4,939 s on 32 vCPUs (Intel Xeon)."]}